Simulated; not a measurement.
{"formula": "WB2", "space_group": "P6_3/mmc", "property": "a calculation that gave no result", "of": {"calculation": "a search for hops in a learned potential", "settings": {"ion": "B", "by": "interstitial"}}, "method": {"name": "a search for hops in a learned potential, for the crystal as relaxed in r²SCAN", "program": "UPET 0.3.1, and the DFT code"}, "notes": ["The remaining notes are on the crystal's structure and ground state.", "A real form can lie above another if it is made at high pressure or temperature. DFT can also misrank two forms, as r²SCAN puts rutile above anatase, and hcp Co above bcc."], "structure": {"cell": {"a": 3.01, "c": 13.971}, "sites": [["W", "4f", "1/3", "2/3", 0.6354], ["B", "2b", 0, 0, 0.25], ["B", "2c", "1/3", "2/3", 0.25], ["B", "4f", "1/3", "2/3", 0.0232]], "relaxed_in": "r²SCAN", "starting_structure": "a measured one from the Crystallography Open Database"}, "ground_state": {"method": "r²SCAN", "program": "dft", "energy_above_hull_meV_per_atom": 34, "magnetic_order": "none"}, "notes_on_the_results": {"notes": ["No barrier is given for interstitial B in all three directions, since the search in the learned potential failed to reach the saddle of a hop that may decide the barrier, and a second search, in PET-OMat, gave no sound path either. So DFT had no sound path to calculate. The search ran in the learned potential PET-MAD, in a supercell of 108 atoms that repeats every 9.0 Å, with the crystal's lattice held. The interstitial and its saddles were then relaxed again in a cell of 324 atoms (15.6 Å), whose energies are given. The interstitial is at (0.00, 0.00, 0.03), with 6 B at 1.81 to 1.91 Å and 3 W at 2.32 Å. Energies are counted from the interstitial's lowest form. The lowest hops are one in which 2 atoms move together, by 1.74 and 1.74 Å, with its saddle at 1.09 eV; one in which 2 atoms move, but not in step, by 3.85 and 3.14 Å, at 3.32 eV. Of 9 candidate hops, 6 were followed to a saddle, and 4 of those proved to be several hops in a row. As the potential relaxes them, without DFT, the hops that it followed to a saddle cross the crystal in all three directions at 3.32 eV, which is at best an upper limit. That figure doesn't count as a value. As the potential relaxes it, a form of the interstitial has equivalent places 0.7 Å apart, which the search counts as one. No saddle was sought for the step between them, so if the path needs that step, the barrier may be higher. Halfway along, and roughly relaxed by the potential in the smaller cell, one hop whose saddle wasn't reached lies at 1.47 eV. The search broke down there, so that is no result. Its band had its highest image at 6.37 eV when given up, which is no result either. The search was then repeated with PET-OMat as the potential. Halfway along, and roughly relaxed by the potential in the smaller cell, one hop whose saddle wasn't reached lies at 2.77 eV. The search broke down there, so that is no result. Its band had its highest image at 5.33 eV when given up, which is no result either. Every barrier, place, length and energy here, but the perfect crystal's, comes from structures that the learned potential relaxed and DFT didn't. Fixed settings of the search for hops, unless a run says otherwise: BFGS relaxes the defect's forms to 0.015 eV/Å or for 150 steps, whichever comes first. Each hop is first relaxed halfway along, in up to 5 of the roomiest ways past the atoms in between. Only hops that may bear on a barrier, and a few more, get a band, by one of those ways. Another way gets one only if its middle lies below that band's top, so a lower way can be missed. A band starts with 5 to 9 images between its ends, and has springs of 1 eV/Å² and the improved tangent. FIRE moves it to 0.3 eV/Å or for 25 steps, and then, with its top image climbing and looser limits for the others, to 0.04 eV/Å or for 80 steps. A band that passes a resting place is split there. A top image that hasn't settled is then moved on its own, by BFGS. A hop is given up if its ends relax to other places, if over 0.12 eV/Å is left on its top image, or if an atom jumps over 2.2 Å between images. In a larger cell BFGS relaxes each form and saddle to 0.01 eV/Å or for 110 steps, with a saddle kept from moving along its band. Any band still running 120 minutes into the search is stopped, and so is any relaxation at 180 minutes. Within one search, any second potential only recalculates the energies, with no atom moved, and its figures aren't given here.", "The remaining notes are on the crystal's structure and ground state.", "The crystal lies 34 meV per atom above another structure of this formula, one from our own calculations in space group P6_3/mmc too but with its atoms arranged differently."]}, "run_times": {"this_calculation": ["The learned potential PET-MAD, relaxations and nudged elastic bands for an interstitial's hops, then single points of the smaller cell in PET-OMat (109 atoms, at least 6 paths, minima and saddles relaxed again with 325 atoms): 79 min on 16 vCPUs (AMD EPYC).", "The learned potential PET-OMat, relaxations and nudged elastic bands for an interstitial's hops, then single points of the smaller cell in PET-MAD (109 atoms, at least 5 paths, minima and saddles relaxed again with 325 atoms): 54 min on 16 vCPUs (AMD EPYC).", "Together these used 35 vCPU-hours."]}}